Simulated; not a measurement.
{"formula": "La2NiPdN", "space_group": "P4/mmm", "property": "relaxed structure and formation energy", "method": {"name": "r²SCAN", "program": "dft", "known_error": "On magnetic metals in our tests, it missed measured formation enthalpies by 0.08 eV per atom and volumes by 2% on average. Its competing phases and elements may have used any of our builds. Put on one zero, their energies agreed within 0.13 meV per atom in nine of ten, but about one magnetic run in fifty ended in another state."}, "notes": ["A learned potential took the relaxation's first steps, and DFT finished it. No distortion of lower symmetry was looked for, except any that an order of spins or orbitals brings, so the crystal may be unstable against one.", "The hull is built from a list of measured and predicted phases of these elements, in the same method. Most of those were relaxed by a learned potential and then loosely by DFT, which in a few left the potential's cell as it was.", "In our tests the cohesive energies of 22 transition metals missed by 0.4 eV per atom on average, and a compound carries its elements' errors in proportion.", "The states at the Fermi level are averaged over about 0.1 eV.", "Our list of phases has no other structure of this formula, so none was compared."], "caution": "Some of these results are doubtful; see the notes after them.", "structure": {"cell": {"a": 5.187, "c": 3.676}, "sites": [["La", "2e", 0, 0.5, 0.5], ["Ni", "1a", 0, 0, 0], ["Pd", "1c", 0.5, 0.5, 0], ["N", "1b", 0, 0, 0.5]], "relaxed_in": "r²SCAN", "before_relaxation": {"source": "a calculated one from the Alexandria database", "space_group": "P4/mmm", "cell": {"a": 5.181, "c": 3.713}, "sites": [["La", "2e", 0, 0.5, 0.5], ["Ni", "1a", 0, 0, 0], ["Pd", "1c", 0.5, 0.5, 0], ["N", "1b", 0, 0, 0.5]]}}, "values": {"formation_energy_eV_per_atom": -0.88, "energy_above_hull_meV_per_atom": 98, "cohesive_energy_eV_per_atom": 5.16, "band_gap_eV": 0.0, "states_at_fermi_level_per_eV_per_atom": 0.63, "unenhanced_sommerfeld_coefficient_mJ_per_K2_per_mol_of_atoms": 1.48, "density_g_per_cm3": 7.67, "volume_Å3_per_atom": 19.78, "magnetic_order": "ferromagnetic", "kind_of_order_is_decided_in_this_method": true, "net_moment_μB_per_formula_unit": 0.4, "dimensions_of_bonding": 3, "is_polar": false, "nearest_neighbours_Å": {"Ni–N": 1.84, "La–N": 2.59, "La–Pd": 3.18}, "neighbours": {"La": "2 N at 2.59 Å (180° apart), 4 Ni at 3.18 Å, 4 Pd at 3.18 Å and 6 La (4 at 3.67 and 2 at 3.68 Å)", "Ni": "2 N at 1.84 Å (180° apart) and 8 La at 3.18 Å", "Pd": "8 La at 3.18 Å, 4 Ni at 3.67 Å and 2 Pd at 3.68 Å", "N": "2 Ni at 1.84 Å (180° apart) and 4 La at 2.59 Å [NNi₂La₄ octahedron]"}, "shortest_distances_of_other_pairs_Å": {"Ni–Ni": 3.68}, "lowest_mixture_of_other_formulas": [{"formula": "LaN", "space_group": "I4mm", "share_of_atoms": 0.4, "formation_energy_eV_per_atom": -1.531, "structure_is_from": "our own calculations"}, {"formula": "LaNi5", "space_group": "P6/mmm", "share_of_atoms": 0.24, "formation_energy_eV_per_atom": -0.235, "structure_is_from": "the Materials Project"}, {"formula": "LaPd", "space_group": "Cmcm", "share_of_atoms": 0.2, "formation_energy_eV_per_atom": -0.844, "structure_is_from": "the Materials Project"}, {"formula": "La3Pd5", "space_group": "Fdd2", "share_of_atoms": 0.16, "formation_energy_eV_per_atom": -0.879, "structure_is_by_analogy": true}], "energy_above_that_mixture_meV_per_atom": 98}, "notes_on_the_results": {"notes": ["The formation energy is relative to double hcp La, ferromagnetic fcc Ni, fcc Pd (ferromagnetic in r²SCAN, unlike the real metal; the moments lower that metal by about 10 meV per Pd atom) and N₂ molecules.", "The LaN in the mixture lies 12 meV per atom below a measured form, which is in space group Fm-3m (COD 1537959).", "DFT often gives a metal weak moments that the real one lacks, so this one's may not be real."]}, "run_times": {"relaxation_and_ground_state": ["The learned potential PET-OMat, first guess at the structure, which DFT may not use (5 atoms): 8 s on 4 vCPUs (AMD EPYC).", "r²SCAN single point, 12 runs: from 5 s (5 atoms, 300 k-points, light settings) to 24 s (10 atoms, 160 k-points, spin-polarised, light settings) on 4 vCPUs, summing to 2.5 min.", "r²SCAN single point, 2 runs (spin-polarised): 19 s (20 atoms, 100 k-points, light settings) and 19 s (10 atoms, 448 k-points) on 16 vCPUs (AMD EPYC).", "r²SCAN relaxation (5 atoms, 350 k-points, spin-polarised, 5 steps): 20 s on 4 vCPUs (AMD EPYC).", "r²SCAN single point, 2 runs (10 atoms, 192 k-points, spin-polarised, light settings): 62 to 94 s each on 4 vCPUs (AMD EPYC).", "r²SCAN single point (20 atoms, 108 k-points, spin-polarised, light settings): 86 s on 16 vCPUs (AMD EPYC).", "r²SCAN single point with band energies (5 atoms, 896 k-points, bands at 213 k-points, spin-polarised): 8 s on 16 vCPUs (AMD EPYC).", "Together these used 57 vCPU-minutes."]}}